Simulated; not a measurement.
{"material": "amorphous B₆₉Ca₂₁Si₁₀ oxide", "nominal_atomic_percent": {"B": 28.22, "Ca": 8.59, "O": 59.1, "Si": 4.09}, "how_its_cells_were_made": "The learned potential PET-MAD-S 1.6 cooled 6 melts of about 99 atoms (starting temperature 2900 to 3200 K) at 81 to 89 K/ps, with its pressure corrected to DFT's, to 45% of their starting temperature, and then to 300 K in a few ps. VASP, in r²SCAN+rVV10 without spin, then relaxed each glass's atoms and volume at 0 K. Springs kept the hot anions from pairing. So fast a quench leaves more disorder than a real glass has, and the composition may really crystallise or unmix.", "caution": "Some of these results are doubtful; see the notes after them.", "cell": "Number 4 of 6. One cell's values scatter about the glass's.", "atoms_in_the_cell": {"B": 28, "Ca": 8, "O": 58, "Si": 4}, "structure": {"method": "A learned potential's quench, last relaxed in r²SCAN+rVV10 by our DFT code.", "cubic_cell_side_angstrom": 10.51, "positions_angstrom": {"B": [[6.05, 3.28, 9.39], [6.2, 10.36, 9.25], [9.59, 2.66, 0.72], [9.18, 10.14, 3.96], [7.84, 5.33, 4.95], [3.08, 3.46, 5.93], [7.87, 2.31, 5.04], [7.42, 8.46, 4.31], [2.62, 6.09, 0.39], [2.51, 5.36, 4.25], [5.81, 9.78, 1.1], [5.59, 7.95, 2.7], [9.61, 1.94, 3.09], [0.01, 9.0, 5.83], [4.04, 7.41, 4.49], [1.0, 4.16, 0.64], [1.88, 2.31, 7.74], [0.96, 7.48, 4.31], [1.57, 2.31, 2.23], [10.42, 1.97, 8.91], [7.04, 7.15, 6.3], [9.34, 7.86, 1.82], [4.08, 9.68, 8.1], [0.1, 7.49, 8.76], [4.09, 9.62, 5.57], [0.68, 0.26, 7.36], [7.0, 5.22, 0.24], [6.71, 5.01, 2.69]], "Ca": [[1.45, 0.62, 4.49], [5.78, 1.7, 6.97], [4.87, 1.64, 3.53], [0.47, 5.44, 6.45], [2.94, 9.43, 2.22], [9.77, 4.79, 3.1], [3.63, 1.59, 0.23], [8.9, 9.92, 9.68]], "O": [[6.09, 4.35, 10.25], [3.63, 10.37, 4.56], [0.5, 2.61, 3.07], [10.29, 0.61, 8.28], [5.4, 5.3, 2.75], [5.0, 2.51, 9.14], [6.8, 1.56, 4.77], [9.19, 7.65, 8.63], [2.42, 10.06, 0.14], [9.73, 1.79, 10.2], [2.37, 1.28, 2.5], [0.12, 7.7, 5.45], [4.81, 10.17, 9.15], [7.82, 3.04, 6.27], [7.53, 6.26, 10.06], [1.35, 2.28, 9.0], [8.05, 9.48, 3.64], [9.81, 9.97, 5.18], [7.55, 8.26, 5.65], [9.24, 8.83, 1.03], [9.46, 6.94, 2.66], [0.61, 8.6, 9.43], [8.93, 2.36, 1.87], [4.35, 10.19, 6.83], [5.87, 8.44, 1.47], [4.96, 0.12, 1.69], [6.57, 7.66, 3.61], [1.57, 1.21, 6.87], [2.67, 7.45, 0.15], [9.84, 2.96, 8.03], [1.19, 6.11, 4.12], [4.29, 7.77, 3.14], [3.76, 5.44, 0.71], [8.54, 5.16, 7.87], [6.66, 10.14, 0.05], [7.25, 3.01, 8.72], [4.11, 2.77, 5.46], [9.82, 0.5, 3.14], [7.44, 5.07, 1.54], [1.48, 8.55, 3.71], [10.15, 3.94, 0.62], [2.65, 3.29, 7.29], [7.46, 4.65, 3.78], [2.22, 4.33, 5.29], [2.85, 4.75, 3.03], [4.52, 3.04, 1.8], [6.85, 5.97, 5.67], [3.46, 6.27, 4.84], [1.8, 3.11, 1.09], [3.04, 8.85, 8.35], [1.41, 5.42, 0.38], [7.04, 0.14, 8.28], [0.78, 6.5, 8.28], [9.04, 2.46, 4.31], [4.41, 8.29, 5.49], [9.13, 5.32, 5.21], [6.86, 7.22, 7.66], [0.78, 9.51, 6.83]], "Si": [[8.38, 3.54, 7.71], [4.11, 4.55, 2.05], [8.02, 6.53, 8.56], [2.2, 8.75, 9.78]]}}, "density": {"method": "The volume that VASP's r²SCAN+rVV10 gave after the learned potential's quench.", "known_error": "It was 4% from the measured density (root mean square) in 45 oxide glasses and dense films.", "g_per_cm3": 2.38}, "thermal_conductivity": {"method": "Calculated by the harmonic theory of Allen and Feldman, in r²SCAN+rVV10 without spin, by our plane-wave PAW DFT code. That relaxed the cell's atoms again at its volume, to 0.003 eV/Å, and found its force constants by perturbation theory, at 500 eV and Γ. They were interpolated to 4×4×4 wavevectors, with the long-ranged forces of the Born charges. A mode's diffusivity sums its couplings to the others by the heat flux, and we gave that sum's delta function a Gaussian's standard deviation of 1.8 meV, which is four spacings of the lower half of the modes. The modes have Bose–Einstein statistics, and the structure is frozen at every temperature. Anharmonicity, the long free paths of sound waves, any electrons' heat and a film's interfaces are left out.", "known_error": "It usually reads low, and it failed its check on films. For about 55 bulk oxide glasses at room temperature, it gave a median 0.8 of the measured value, and 0.65 to 1.1 for eight in ten. About a quarter of those were measured as diffusivities, which we multiplied by our own heat capacities. For 19 oxide and nitride films the median was 0.8 too, but that range was 0.5 to 1.6, and it predicted the changes between one laboratory's films no better than assuming none. In–Zn and In–Ga–Zn oxides read 0.45 to 0.75, and no oxide of Hf or Zr could be checked. Other temperatures are nearly unchecked, and the cold values can be much lower still, as Si₃N₄'s was at 100 K.", "cautions": ["Some of these results are doubtful; see the notes after them."], "at_300_k_w_per_m_k": 0.711, "along_x_y_and_z_at_300_k_w_per_m_k": [0.603, 0.677, 0.853], "by_temperature_w_per_m_k": {"100 K": 0.374, "150 K": 0.494, "200 K": 0.582, "250 K": 0.653, "300 K": 0.711, "400 K": 0.801, "500 K": 0.866, "600 K": 0.913}, "notes_on_the_results": {"cautions": ["In this cell, some interpolated modes away from Γ are imaginary, and are left out."]}}, "dielectric_response": {"method": "Perturbation theory in r²SCAN+rVV10 by our DFT code, on a shifted 2×2×2 mesh, with the ions' part from the harmonic modes at Γ. One soft mode can dominate that part in a cell.", "known_error": "These weren't themselves checked against measurements. In 356 oxide cells both constants were a median 2% above those of a method in VASP, whose static constant erred by about 25% against measured oxides. That one was 1.6 to 1.8 times too high for five of nine films with much La or Zr, and only 0.4 to 0.6 of the four highest measured constants, those of Nb₂O₅, SrTa₂O₆, LaLuO₃ and a bismuth borate.", "electronic_dielectric_constant": 2.47, "static_dielectric_constant": 6.52, "mean_born_charges_e": {"B": 2.22, "Ca": 2.39, "O": -1.63, "Si": 3.28}}, "notes_on_the_results": {"caution": ["In this cell, as last relaxed in r²SCAN+rVV10 by our DFT code, boron has only two neighbours within 2 Å at 1 of 28 sites. The learned potential's fast quench often leaves such atoms, which a real glass needn't have. In r²SCAN+rVV10, cells with them typically have a harmonic mode at 1,800 to 2,100 cm⁻¹, which cells without them lack."]}, "run_times": ["r²SCAN+rVV10 relaxation, perturbation theory with a field and Allen–Feldman sums in our DFT code (98 atoms): 451 s on 16 vCPUs (AMD EPYC)."]}